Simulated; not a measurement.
{"formula": "Cs2WOF5", "space_group": "I4mm", "property": "magnetocrystalline anisotropy and orbital moments", "method": {"name": "r²SCAN with spin–orbit coupling", "program": "dft", "known_error": "Our tests hardly cover such a crystal, and so don't give its error."}, "notes": ["These values belong to the calculated collinear order, which may well not be the real one, and another order would have others.", "With 4d and 5d ions we have set three insulators against measurements, whose sizes are uncertain by a factor of two or three. For SrRu₂O₆ and NaOsO₃ r²SCAN gave the measured easy axis, but a smaller size, by up to about five times, or fifteen with canting left out. For (NH₄)₂ReF₆, with rubidium standing in for its ammonium, it gave about twice the size that a powder's susceptibility suggests, and the other sign.", "The finest k-mesh has 216 points, with a smearing of 0.05 eV.", "The anisotropy is for 0 K, and includes the dipolar energy.", "An element's sites are numbered as they come in the structure.", "The remaining notes are on the crystal's structure and ground state.", "The gap in r²SCAN+U may be too narrow, but a U on Mo or W can also open a gap in a crystal that is really a metal.", "The magnetic orders were compared without spin–orbit coupling, which is strong on W, and can change which is lowest.", "r²SCAN+U can choose the wrong magnetic order, or give one to a crystal that really has none.", "A U can give moments to a compound with one d electron that really has none, as it does the metal SrVO₃, and VO₂, whose ions really pair."], "caution": "Some of these results are doubtful; see the notes after them.", "values": {"spin_magnetisation_T": 0.06}, "structure": {"cell": {"a": 6.471, "c": 9.209}, "sites": [["Cs", "4b", 0, 0.5, 0], ["W", "2a", 0, 0, 0.2387], ["O", "2a", 0, 0, 0.0508], ["F", "2a", 0, 0, 0.4577], ["F", "8c", 0.2142, 0.2142, 0.2626]], "relaxed_in": "r²SCAN+U (U = 3 eV on W)", "starting_structure": "a guess, made by putting other elements into another crystal's structure, and relaxing or resizing it with learned potentials"}, "ground_state": {"method": "r²SCAN+U", "program": "dft", "energy_above_hull_meV_per_atom": 0, "magnetic_order": "ferromagnetic", "kind_of_order_is_decided_in_this_method": false}, "notes_on_the_results": {"notes": ["These values may be far off, even in sign, since it is an insulator whose W has 1 of one spin's d orbitals, and none of the other's, over 80% full.", "The anisotropy is from self-consistent runs with spin–orbit coupling, since second variation fails for it. In r²SCAN, without the coupling, the spin moments within atomic spheres are W 0.35, O −0.05, F2 0.04 μB. This calculation leaves out the U, so its moments and gap differ from the ground state's. Without spin–orbit coupling, and on a rough k-mesh, the gap is about 1.8 eV. With the coupling, the narrowest in the self-consistent runs is 1.66 eV.", "The spins come out lying in the plane at right angles to c. Along c they cost 1.63 meV per magnetic atom more, so K = −1.35 MJ/m³.", "No orbital moments are given, since they come from second variation, which fails for this crystal.", "The anisotropy field 2|K|/M would be 56.2 T, but no field, magnetic hardness or energy product is given as a value where μ₀M is under 0.2 T.", "The remaining notes are on the crystal's structure and ground state.", "The magnetic order is undecided, since the lowest states are too close to rank with confidence.", "The gap depends on the order: in r²SCAN+U and on the same k-points, another state, with opposed spins and no net moment, has a gap that is 0.08 eV wider."]}, "run_times": {"this_property": ["r²SCAN single point with force-theorem magnetic anisotropy, stopped by an error (9 atoms, 75 k-points, spin-polarised): 21 s on 16 vCPUs (Intel Xeon).", "r²SCAN single point (9 atoms, 75 k-points, spin-polarised): 17 s on 4 vCPUs (Intel Xeon).", "pymatgen, Ewald sums of magnetic dipoles: 1 s on 4 vCPUs (AMD EPYC).", "r²SCAN+SOC single point, 3 runs (9 atoms, 75 k-points): 61 s to 2.0 min each on 4 vCPUs (Intel Xeon), summing to 4.4 min.", "r²SCAN+SOC single point, 3 runs (9 atoms, 6×6×6 k-mesh): 33 to 53 s each on 16 vCPUs (Intel Xeon), summing to 2.3 min.", "Together these used 61 vCPU-minutes."]}}